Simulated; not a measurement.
{"title": "Dissociative adsorption, on bare RuO₂(110): NH₃ dissociates at a bond to H", "sort": "dissociative adsorption", "process": "Steps of this sort occur in chemical vapour and atomic layer deposition. These molecules and this surface are one of many combinations that were calculated for comparison, and need not be a working process.", "equation": "NH₃ → NH₂* + H*", "notation": "A star marks what is bound to the surface.", "surface": "bare RuO₂(110)", "molecules": ["NH₃, ammonia"], "series": [{"series": "on several surfaces: NH₃ dissociates at a bond to H", "what_changes": "the surface", "here": "bare RuO₂(110)"}, {"series": "on bare RuO₂(110): HY dissociates at a bond to H", "what_changes": "the molecule HY", "here": "NH₃"}], "method": {"slab": "The slab was cut from the bulk crystal, with 3 trilayers. The lowest is held at the bulk's places. The cell has r²SCAN+rVV10's own lattice constants. For this record DFT relaxed all but the 36 held atoms of the slab's 108 (Ru₃₆O₇₂), in a periodic cell of 11.25 by 11.25 Å at 112° (1.18 nm²) that is 22.5 Å high.", "dft": "Plane-wave PAW DFT in our DFT code, with a cutoff of 540 eV (around which the plane waves fade out), a 3×3 mesh of k-points centred on Γ, Gaussian smearing of 0.2 eV and a dipole correction. Each gas is one molecule in a box, at the same cutoff. Structures were converged on r²SCAN+rVV10's own forces, to 0.03 eV/Å unless a doubt says otherwise, by our optimiser, in which a learned potential only chooses the next point. Each energy is then a single point with a search for lower electronic states, magnetic ones included. That search keeps the metal's magnetic order.", "search": "Paths were searched with the potential PET-MAD (PET-MAD-S 1.6, learned from r²SCAN without spin), with D3(BJ) added. From 4 choices of reacting atoms it relaxed 190 poses with the bonds half made, tried to climb from 10 of them to saddles, and drove the bonds from 20 other starts, and found 25 paths, repeats included. The choices were of these sorts: with the molecule's H brought to an O atom bonded to two Ru, and its N to a Ru atom bonded to five O; with the molecule's H brought to an O atom bonded to three Ru, and its N to a Ru atom bonded to five O; over one Ru atom; with the molecule's H brought to a Ru atom bonded to five O, and its N to a Ru atom bonded to five O. A second learned potential made 129 further searches for saddles and relaxed 200 poses of the adsorbed gas. 4 of the lowest paths were then tried in DFT. The record gives one that runs downhill from the gas if there is one, and otherwise the lowest, preferring those without side reactions. Each saddle has a negative curvature in DFT, and was followed down on both sides. A lower path, or another reaction altogether, may exist. Any barrier between the gas and the path's start wasn't searched for in DFT.", "zero_point_terms": "They are harmonic, from the vibrations of 13 atoms at and around the reacting bonds, with all the others held. Each is for r²SCAN+rVV10's own states, and needn't suit a method whose value is between others."}, "known_errors": ["This sort of step missed our check against measurements. Against 10 barriers from the gas to the dissociation of H₂, CH₄ and NH₃ on elemental metals, derived from experiments, r²SCAN+rVV10 was off by 0.34 eV on average (55% of their mean size), and too low in 9. Of 24 differences over 0.3 eV between those cases, r²SCAN+rVV10 had the right sign in 24, and was off by 0.26 eV (35%) on average. Most of the references are for a rigid face, where ours relaxes. That of H₂ on Ru is on the way in from the gas, where ours is a later saddle. No precursor was checked.", "In 97 random steps of this kind, searched with one potential, a second search with twice the tries found a path more than 0.1 eV lower, or one with no barrier, in 16, where barriers averaged 0.9 eV. Three slower ones hadn't ended, and neither search can find a mechanism that wasn't among its routes.", "On our structures, mostly of non-metals, VASP's single points repeated 133 of r²SCAN+rVV10's barriers to 0.008 eV on average (1% of their mean size), and 159 reaction energies to 0.012 eV (1%). A finer k-mesh moved such values by under 0.01 eV on average (under 1%), and by 0.17 eV at most.", "Energies are electronic ones, extrapolated to no smearing, with no zero-point, thermal or entropy terms and no spin–orbit coupling. They hold for this slab and coverage, and the slab's size wasn't varied for this case."], "reacting_bonds": {"site_and_mechanism": "with the molecule's H brought to an O atom bonded to two Ru, and its N to a Ru atom bonded to five O", "bonds_to_break": ["H110–N109"], "pairs_that_the_search_drew_together": ["H110–O106", "N109–Ru82"]}, "outcome": "One saddle was found on the path.", "values": [{"quantity": "barrier", "definition": "The energy of the saddle less that of the path's start.", "eV": {"r²SCAN+rVV10": 0.6, "rev-vdW-DF2": 0.56, "RPBE": 0.64}, "agreement": "The slab's 2 methods with dispersion span 0.04 eV, or 7% of r²SCAN+rVV10's value.", "zero_point_term_to_add_eV": {"r²SCAN+rVV10": -0.15}}, {"quantity": "saddle's energy from the gas", "definition": "The energy of the saddle less that of the reactants apart. It's negative where the saddle lies below the gas's level.", "eV": {"r²SCAN+rVV10": -1.34, "rev-vdW-DF2": -1.25, "RPBE": -0.53}, "zero_point_term_to_add_eV": {"r²SCAN+rVV10": 0.0}}, {"quantity": "reverse barrier", "definition": "The energy of the saddle less that of the path's end.", "eV": {"r²SCAN+rVV10": 0.05, "rev-vdW-DF2": 0.02, "RPBE": 0.05}, "agreement": "The slab's 2 methods with dispersion span 0.03 eV.", "zero_point_term_to_add_eV": {"r²SCAN+rVV10": -0.07}}, {"quantity": "adsorption energy", "definition": "The energy of the path's start less that of the reactants apart. It's negative where the gas binds, before it reacts. Only places near the reacting sites were searched.", "eV": {"r²SCAN+rVV10": -1.94, "rev-vdW-DF2": -1.81, "RPBE": -1.17}, "zero_point_term_to_add_eV": {"r²SCAN+rVV10": 0.15}}, {"quantity": "reaction energy", "definition": "The energy of the path's end less that of the reactants apart. It's negative where the step releases energy. The product is the minimum in which this path ends, and may not be the lowest.", "eV": {"r²SCAN+rVV10": -1.39, "rev-vdW-DF2": -1.27, "RPBE": -0.58}, "zero_point_term_to_add_eV": {"r²SCAN+rVV10": 0.08}}], "rate_constants": {"about": "log₁₀ of rates in s⁻¹ over one saddle at one site, by harmonic transition-state theory. Each takes its method's energies, and r²SCAN+rVV10's quantum vibrations of the atoms that the zero-point terms cover, with those under 50 cm⁻¹ raised to that. The spread is that of the methods with dispersion. It isn't the whole error, since tunnelling, other paths, anharmonic motion and the other atoms' entropy are left out. None is given where a barrier is too low for the theory, or from a molecule that the method binds by under 3kT. They haven't been checked against measurements, and aren't rates of growth or etching.", "tables": [{"of": "From the path's start over the saddle. The molecule can desorb instead, so this doesn't rank gases by how readily they react.", "rates": [{"celsius": 100, "log10_per_second": {"r²SCAN+rVV10": 6.1, "rev-vdW-DF2": 6.7, "RPBE": 5.6}, "spread_in_decades": 0.6}, {"celsius": 200, "log10_per_second": {"r²SCAN+rVV10": 7.4, "rev-vdW-DF2": 7.8, "RPBE": 7.0}, "spread_in_decades": 0.4}, {"celsius": 300, "log10_per_second": {"r²SCAN+rVV10": 8.3, "rev-vdW-DF2": 8.6, "RPBE": 7.9}, "spread_in_decades": 0.3}, {"celsius": 400, "log10_per_second": {"r²SCAN+rVV10": 8.9, "rev-vdW-DF2": 9.2, "RPBE": 8.6}, "spread_in_decades": 0.3}]}]}, "notes": ["A separate search over sites and conformers found no product of this equation alone that lies more than 0.05 eV below this path's.", "In rev-vdW-DF2 the atoms' moments differ much from r²SCAN+rVV10's in the surface before the step, the path's start, the saddle and the path's end.", "In RPBE the atoms' moments differ much from r²SCAN+rVV10's in the surface before the step, the path's start, the saddle and the path's end."], "states": {"about": "All of these are r²SCAN+rVV10's, unless a key names another method. An atom's number is its place in the cell, and a bonded neighbour is any atom within about 1.3 times the sum of the covalent radii, which at a saddle can be a mere contact. Energies count from the surface before the step, with any arriving gas far away. An imaginary wavenumber is from DFT's curvature along a direction that the optimiser's model gave, so its size is a lower limit. Stiff vibrations are the harmonic ones above 1300 cm⁻¹, of the atoms around the reacting bonds alone. Atoms' moments are Hirshfeld's. Where a molecule has no bound empty level, its LUMO is a state of its box. A d band's centre is taken from 10 eV below the Fermi level to 5 eV above. The dipole is the whole cell's, and is positive where its positive end is on top.", "in_order": [{"state": "the surface before the step", "is": "a minimum", "bonded_neighbours_Å": {"Ru82": "O70 1.85, O94 1.97, O99 1.97, O92 1.97, O102 1.97", "O106": "Ru88 1.91, Ru86 1.91"}, "bader_charges_e": {"Ru82": 1.73, "O106": -0.82}, "moments_muB": {"cell": 10.12, "Ru82": -0.88, "O106": 0.41}, "work_function_eV": 5.67, "d_band_centres_from_the_fermi_level_eV": {"Ru82": -1.42}, "cell's_moment_by_method_muB": {"r²SCAN+rVV10": 10.1, "rev-vdW-DF2": 6.4, "RPBE": 7.6}, "dipole_e_Å": 0.07}, {"state": "the arriving gas", "is": "a molecule of NH₃", "lengths_Å": {"H110–N109": 1.01}, "stiff_vibrations_per_cm": [1670, 1671, 3475, 3592, 3594], "bonded_neighbours_Å": {"N109": "H112 1.01, H110 1.01, H111 1.01", "H110": "N109 1.01"}, "bader_charges_e": {"N109": -1.05, "H110": 0.35}, "homo_lumo_gap_eV": {"r²SCAN+rVV10": 6.23}}, {"state": "the path's start", "is": "a minimum", "energy_eV": -1.94, "lengths_Å": {"H110–N109": 1.02, "H110–O106": 2.27, "N109–Ru82": 2.14}, "stiff_vibrations_per_cm": [1640, 1643, 3391, 3518, 3556], "bonded_neighbours_Å": {"Ru82": "O70 1.91, O102 1.98, O99 1.98, O92 1.99, O94 1.99, N109 2.14", "O106": "Ru86 1.92, Ru88 1.92", "N109": "H112 1.02, H111 1.02, H110 1.02, Ru82 2.14", "H110": "N109 1.02"}, "bader_charges_e": {"Ru82": 1.77, "O106": -0.87, "N109": -1.07, "H110": 0.45, "sum over the atoms from the gas": 0.2}, "moments_muB": {"cell": 10.07, "Ru82": -0.86, "O106": 0.38, "N109": 0.0, "H110": 0.0}, "work_function_eV": 4.96, "dipole_e_Å": 0.54}, {"state": "the saddle", "is": "a saddle", "energy_eV": -1.34, "lengths_Å": {"H110–N109": 1.45, "H110–O106": 1.12, "N109–Ru82": 2.03}, "imaginary_wavenumber_per_cm": 537, "stiff_vibrations_per_cm": [1390, 1475, 1555, 3463, 3555], "bonded_neighbours_Å": {"Ru82": "O70 1.96, O102 1.98, O99 1.98, O94 1.99, O92 1.99, N109 2.03", "O106": "H110 1.12, Ru88 2.02, Ru86 2.02", "N109": "H111 1.02, H112 1.02, Ru82 2.03", "H110": "O106 1.12"}, "bader_charges_e": {"Ru82": 1.81, "O106": -1.04, "N109": -1.11, "H110": 0.59, "sum over the atoms from the gas": 0.22}, "moments_muB": {"cell": 9.46, "Ru82": -1.01, "O106": 0.12, "N109": -0.02, "H110": 0.0}, "work_function_eV": 5.4, "dipole_e_Å": 0.25}, {"state": "the path's end", "is": "a minimum", "energy_eV": -1.39, "lengths_Å": {"H110–N109": 1.99, "H110–O106": 0.99, "N109–Ru82": 1.96}, "stiff_vibrations_per_cm": [1546, 3250, 3469, 3570], "bonded_neighbours_Å": {"Ru82": "N109 1.96, O102 1.99, O99 1.99, O70 1.99, O92 1.99, O94 1.99", "O106": "H110 0.99, Ru88 2.05, Ru86 2.05", "N109": "H112 1.01, H111 1.01, Ru82 1.96", "H110": "O106 0.99"}, "bader_charges_e": {"Ru82": 1.82, "O106": -1.09, "N109": -1.08, "H110": 0.61, "sum over the atoms from the gas": 0.28}, "moments_muB": {"cell": 9.48, "Ru82": -0.92, "O106": 0.07, "N109": -0.12, "H110": 0.0}, "work_function_eV": 5.4, "dipole_e_Å": 0.26}]}, "structures": {"about": "Positions in Å of the reacting groups and the atoms that hold them, with the vacuum along +z. The slab is periodic in its plane, so two bonded atoms may be printed a cell apart. The minima and saddles are r²SCAN+rVV10's.", "the path's start": "O70 1.77 2.61 11.59; Ru82 1.78 2.62 13.50; Ru86 2.25 6.10 13.66; Ru88 4.83 4.35 13.66; O92 1.15 4.50 13.59; O94 3.76 2.73 13.59; O99 2.40 0.74 13.61; O102 -0.20 2.50 13.61; O106 3.52 5.19 14.79; N109 1.84 2.71 15.63; H110 2.40 3.54 15.86; H111 0.91 2.81 16.03; H112 2.27 1.89 16.03", "the saddle": "O70 1.76 2.59 11.59; Ru82 1.80 2.66 13.55; Ru86 2.25 6.12 13.62; Ru88 4.85 4.36 13.62; O92 1.16 4.54 13.51; O94 3.79 2.76 13.51; O99 2.42 0.77 13.66; O102 -0.17 2.53 13.66; O106 3.46 5.10 14.87; N109 2.08 3.06 15.52; H110 2.88 4.25 15.31; H111 1.22 3.25 16.03; H112 2.57 2.33 16.03", "the path's end": "O70 1.77 2.61 11.60; Ru82 1.79 2.65 13.59; Ru86 2.23 6.13 13.60; Ru88 4.86 4.34 13.60; O92 1.16 4.53 13.54; O94 3.78 2.76 13.54; O99 2.41 0.76 13.63; O102 -0.19 2.52 13.63; O106 3.50 5.16 14.90; N109 1.90 2.81 15.54; H110 3.02 4.45 15.39; H111 1.04 3.01 16.04; H112 2.41 2.08 16.04"}, "notes_on_the_results": {"doubts": ["This slab's lowest state is magnetic in r²SCAN+rVV10, and more weakly so in RPBE, which wasn't checked against a measurement."]}, "run_times": ["search for the step's paths with the learned potential PET-MAD and D3(BJ) (112 atoms): 1,188 s on 16 vCPUs (Intel Xeon).", "first guesses at the step's saddles with the learned potential PET-MAD and D3(BJ) (112 atoms): 309 s on 16 vCPUs (AMD EPYC).", "searches for saddles and their ends with a learned potential, and not DFT, 3 runs (112 atoms): 18 to 134 s each on one shared H100.", "turning groups about their bonds, with no energies: 2 s on 4 vCPUs (AMD EPYC).", "relaxations with a learned potential, and not DFT, 2 runs (112 atoms): 19 to 42 s each on one shared H100.", "checks of the proposed structures with the learned potential PET-MAD and D3(BJ), 2 runs (112 atoms): 23 to 168 s each on 8 vCPUs (AMD EPYC).", "r²SCAN+rVV10 relaxation in our DFT code, with the learned potential PET-MAD choosing the steps, 5 runs (108 to 112 atoms): 379 to 1,359 s each on 32 vCPUs (AMD EPYC, Intel Xeon).", "r²SCAN+rVV10 single point in our DFT code, with a search for lower electronic states, 8 runs (108 to 112 atoms): 201 to 621 s each on 32 vCPUs (AMD EPYC, Intel Xeon).", "r²SCAN+rVV10 relaxation of a molecule in our DFT code, with the learned potential PET-MAD choosing the steps (4 atoms): 14 s on 8 vCPUs (AMD EPYC).", "r²SCAN+rVV10 single point of a molecule in our DFT code, with a search for lower electronic states (4 atoms): 18 s on 8 vCPUs (AMD EPYC).", "r²SCAN+rVV10 search for saddles and their ends in our DFT code, with the learned potential PET-MAD choosing the steps (112 atoms): 4,473 s on 32 vCPUs (AMD EPYC).", "search for the lowest product with the learned potential PET-MAD and D3(BJ) (112 atoms): 492 s on 16 vCPUs (AMD EPYC).", "rev-vdW-DF2 single point of a molecule in our DFT code, with a search for lower electronic states (4 atoms): 10 s on 8 vCPUs (AMD EPYC).", "RPBE single point of a molecule in our DFT code, with a search for lower electronic states (4 atoms): 6 s on 8 vCPUs (AMD EPYC).", "rev-vdW-DF2 single point in our DFT code, with a search for lower electronic states (108 atoms): 233 s on 32 vCPUs (AMD EPYC).", "RPBE single point in our DFT code, with a search for lower electronic states (108 atoms): 485 s on 32 vCPUs (Intel Xeon).", "rev-vdW-DF2 single points on 3 structures in our DFT code, with a search for lower electronic states (112 atoms): 906 s on 32 vCPUs (Intel Xeon).", "RPBE single points on 3 structures in our DFT code, with a search for lower electronic states (112 atoms): 706 s on 32 vCPUs (AMD EPYC).", "r²SCAN+rVV10 force constants by finite differences in our DFT code, 4 runs (108 to 112 atoms): 2,032 to 8,521 s each on 32 vCPUs (AMD EPYC, Intel Xeon).", "r²SCAN+rVV10 force constants by finite differences in our DFT code (4 atoms): 44 s on 8 vCPUs (AMD EPYC)."]}